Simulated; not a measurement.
{"formula": "C14H24N6O12S2Zn", "space_group": "P-1", "property": "electric field gradients and quadrupole couplings", "method": {"name": "r²SCAN+rVV10", "program": "dft", "known_error": "In our tests on 74 crystals, 83 quadrupole couplings of various elements lay typically 10% from the measured ones, and within 25% four times in five, though small ones can be far off."}, "notes": ["The gradients are for atoms at rest. Vzz is the tensor's principal value of largest size. A coupling is the size of eQVzz/h, for the isotope's tabulated quadrupole moment Q (Stone, IAEA, INDC(NDS)-0833, 2021). A site's number counts its element's sites in the structure's order.", "Our tests had no ²H, and no ¹⁴N in a molecule. Where water or a CH₃, NH₃ or NH₄ group turns, a measured coupling is an average, and can be far smaller.", "The remaining notes are on the crystal's structure and ground state.", "In a crystal of molecules, the gap in r²SCAN+rVV10 was typically 35 to 45% narrower than by G₀W₀ in our tests."], "caution": "Some of these results are doubtful; see the notes after them.", "values": {"sites": {"N1": {"Vzz_1e21_V_per_m2": -5.54, "asymmetry": 0.56, "Vzz_axis": "at 88° to the line to its nearest atom, an H", "isotope": "14N", "quadrupole_coupling_size_MHz": 2.74, "highest_NQR_line_MHz": 2.43}, "N2": {"Vzz_1e21_V_per_m2": -7.66, "asymmetry": 0.38, "Vzz_axis": "at 84° to the line to its nearest atom, an H", "isotope": "14N", "quadrupole_coupling_size_MHz": 3.79, "highest_NQR_line_MHz": 3.2}, "N3": {"Vzz_1e21_V_per_m2": -6.76, "asymmetry": 0.45, "Vzz_axis": "at 87° to the line to its nearest atom, an H", "isotope": "14N", "quadrupole_coupling_size_MHz": 3.34, "highest_NQR_line_MHz": 2.88}, "H1": {"Vzz_1e21_V_per_m2": 2.76, "asymmetry": 0.05, "isotope": "2H", "quadrupole_coupling_size_MHz": 0.191, "highest_NQR_line_MHz": 0.145}, "H2": {"Vzz_1e21_V_per_m2": 2.81, "asymmetry": 0.03, "isotope": "2H", "quadrupole_coupling_size_MHz": 0.194, "highest_NQR_line_MHz": 0.147}, "H3": {"Vzz_1e21_V_per_m2": 2.81, "asymmetry": 0.05, "isotope": "2H", "quadrupole_coupling_size_MHz": 0.195, "highest_NQR_line_MHz": 0.148}, "H4": {"Vzz_1e21_V_per_m2": 2.6, "asymmetry": 0.19, "isotope": "2H", "quadrupole_coupling_size_MHz": 0.179, "highest_NQR_line_MHz": 0.143}, "H5": {"Vzz_1e21_V_per_m2": 2.71, "asymmetry": 0.12, "isotope": "2H", "quadrupole_coupling_size_MHz": 0.188, "highest_NQR_line_MHz": 0.146}, "H6": {"Vzz_1e21_V_per_m2": 3.61, "asymmetry": 0.15, "isotope": "2H", "quadrupole_coupling_size_MHz": 0.249, "highest_NQR_line_MHz": 0.196}, "H7": {"Vzz_1e21_V_per_m2": 2.75, "asymmetry": 0.03, "isotope": "2H", "quadrupole_coupling_size_MHz": 0.19, "highest_NQR_line_MHz": 0.144}, "H8": {"Vzz_1e21_V_per_m2": 2.78, "asymmetry": 0.04, "isotope": "2H", "quadrupole_coupling_size_MHz": 0.192, "highest_NQR_line_MHz": 0.146}, "H9": {"Vzz_1e21_V_per_m2": 3.6, "asymmetry": 0.09, "isotope": "2H", "quadrupole_coupling_size_MHz": 0.249, "highest_NQR_line_MHz": 0.192}, "H10": {"Vzz_1e21_V_per_m2": 3.4, "asymmetry": 0.17, "isotope": "2H", "quadrupole_coupling_size_MHz": 0.235, "highest_NQR_line_MHz": 0.186}, "H11": {"Vzz_1e21_V_per_m2": 3.01, "asymmetry": 0.17, "isotope": "2H", "quadrupole_coupling_size_MHz": 0.208, "highest_NQR_line_MHz": 0.165}, "H12": {"Vzz_1e21_V_per_m2": 2.8, "asymmetry": 0.05, "isotope": "2H", "quadrupole_coupling_size_MHz": 0.193, "highest_NQR_line_MHz": 0.148}, "Zn": {"Vzz_1e21_V_per_m2": -1.01, "asymmetry": 0.71, "isotope": "67Zn", "quadrupole_coupling_size_MHz": 2.98, "highest_NQR_line_MHz": 0.829}, "C1": {"Vzz_1e21_V_per_m2": 2.47, "asymmetry": 0.23}, "C2": {"Vzz_1e21_V_per_m2": 3.16, "asymmetry": 0.34}, "C3": {"Vzz_1e21_V_per_m2": 1.89, "asymmetry": 0.69}, "C4": {"Vzz_1e21_V_per_m2": 2.93, "asymmetry": 0.71}, "C5": {"Vzz_1e21_V_per_m2": 2.15, "asymmetry": 0.11}, "C6": {"Vzz_1e21_V_per_m2": 1.78, "asymmetry": 0.75}, "C7": {"Vzz_1e21_V_per_m2": -1.8, "asymmetry": 0.88}, "O1": {"Vzz_1e21_V_per_m2": -12.2, "asymmetry": 0.64, "isotope": "17O", "quadrupole_coupling_size_MHz": 7.56, "highest_NQR_line_MHz": 2.12}, "O2": {"Vzz_1e21_V_per_m2": -12.3, "asymmetry": 0.89, "isotope": "17O", "quadrupole_coupling_size_MHz": 7.6, "highest_NQR_line_MHz": 2.05}, "O3": {"Vzz_1e21_V_per_m2": -11.4, "asymmetry": 0.92, "isotope": "17O", "quadrupole_coupling_size_MHz": 7.04, "highest_NQR_line_MHz": 1.89}, "O4": {"Vzz_1e21_V_per_m2": -11.4, "asymmetry": 0.92, "isotope": "17O", "quadrupole_coupling_size_MHz": 7.08, "highest_NQR_line_MHz": 1.9}, "O5": {"Vzz_1e21_V_per_m2": 16.9, "asymmetry": 0.05, "isotope": "17O", "quadrupole_coupling_size_MHz": 10.5, "highest_NQR_line_MHz": 3.14}, "O6": {"Vzz_1e21_V_per_m2": -14.8, "asymmetry": 0.25, "isotope": "17O", "quadrupole_coupling_size_MHz": 9.14, "highest_NQR_line_MHz": 2.71}, "S": {"Vzz_1e21_V_per_m2": -21.1, "asymmetry": 0.45, "isotope": "33S", "quadrupole_coupling_size_MHz": 35.4, "highest_NQR_line_MHz": 18.3}}}, "structure": {"cell": {"a": 5.14, "b": 8.904, "c": 11.667, "alpha": 99.71, "beta": 92.6, "gamma": 101.51}, "sites": [["N", "2i", 0.2314, 0.8631, 0.4515], ["N", "2i", 0.3262, 0.3928, 0.6424], ["N", "2i", 0.4391, 0.9504, 0.2973], ["H", "2i", 0.0629, 0.4282, 0.3272], ["H", "2i", 0.0771, 0.7735, 0.7094], ["H", "2i", 0.1018, 0.6539, 0.8175], ["H", "2i", 0.0926, 0.8768, 0.5118], ["H", "2i", 0.1208, 0.7815, 0.0821], ["H", "2i", 0.1761, 0.3947, 0.695], ["H", "2i", 0.2196, 0.3805, 0.0376], ["H", "2i", 0.3696, 0.5386, 0.1533], ["H", "2i", 0.393, 0.8627, 0.0389], ["H", "2i", 0.3449, 0.4566, 0.5779], ["H", "2i", 0.443, 0.0167, 0.2335], ["H", "2i", 0.428, 0.5788, 0.9246], ["Zn", "1a", 0, 0, 0], ["C", "2i", 0.018, 0.3278, 0.2561], ["C", "2i", 0.241, 0.1705, 0.8105], ["C", "2i", 0.2649, 0.9704, 0.3783], ["C", "2i", 0.3518, 0.738, 0.4466], ["C", "2i", 0.3773, 0.422, 0.1082], ["C", "2i", 0.4196, 0.1681, 0.7151], ["C", "2i", 0.4509, 0.273, 0.64], ["O", "2i", 0.0834, 0.263, 0.8176], ["O", "2i", 0.1427, 0.0781, 0.3883], ["O", "2i", 0.205, 0.8191, 0.0139], ["O", "2i", 0.2635, 0.0778, 0.8812], ["O", "2i", 0.2772, 0.1285, 0.1347], ["O", "2i", 0.2958, 0.6416, 0.5103], ["S", "2i", 0.3303, 0.2912, 0.2102]], "relaxed_in": "r²SCAN+rVV10", "starting_structure": "a measured one from the Crystallography Open Database"}, "ground_state": {"method": "r²SCAN+rVV10", "program": "dft", "energy_above_hull_meV_per_atom": 158, "magnetic_order": "none"}, "notes_on_the_results": {"notes": ["By Löwdin's projections, N1's p orbital along the axis of Vzz holds 1.54 electrons, and the two across it 1.26 each on average; N2's p orbital along the axis of Vzz holds 1.67 electrons, and the two across it 1.29 each on average; N3's p orbital along the axis of Vzz holds 1.56 electrons, and the two across it 1.25 each on average. These counts move charge from anions to cations, so they compare only between sites with like neighbours, and to about 0.03 electron. In our tests such counts followed large changes of a gradient, but not always those of about 10%.", "Where the asymmetry is near 1, Vzz's sign and axis say little.", "The remaining notes are on the crystal's structure and ground state.", "Its volume ends 6% smaller than in the measured structure from which it began. The calculation leaves out thermal and zero-point expansion."]}, "run_times": {"this_property": ["r²SCAN+rVV10 single point with electric field gradients (59 atoms, 96 k-points): 31 s on 16 vCPUs (Intel Xeon).", "r²SCAN+rVV10 single point (59 atoms, 96 k-points): 36 s on 16 vCPUs (AMD EPYC).", "Together these used 18 vCPU-minutes."]}}